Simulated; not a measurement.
{"formula": "Th6Cd7", "space_group": "Pbam", "property": "Bader charges", "method": {"name": "r²SCAN, with Bader's analysis of the density", "program": "our DFT code", "known_error": "In our tests on over 100 crystals, our DFT code's and VASP's mean charges of an element differed by 0.01 e in the median, and by about 0.3 e at most, in perchlorates, where our DFT code's match a calculation with all the electrons."}, "notes": ["Sites are numbered by element in the order of the structure's list, and are given only where an element's atoms differ by 0.05 e or more.", "A Bader charge is not an oxidation state: in a salt it's usually smaller, and in an alloy it also counts how the atoms share the space.", "Our own script averages the atoms' charges, and gives any maximum of the density on a bond between two like atoms of a non-metal or metalloid to those atoms.", "Electrons between the atoms, as in an electride, count as an atom's unless the density has a maximum there.", "The values leave out spin–orbit coupling."], "structure": {"cell": {"a": 9.882, "b": 11.62, "c": 6.017}, "sites": [["Th", "4g", 0.0522, 0.373, 0], ["Th", "4g", 0.168, 0.0869, 0], ["Th", "4h", 0.1556, 0.5433, 0.5], ["Cd", "2b", 0, 0, 0.5], ["Cd", "4h", 0.0985, 0.2463, 0.5], ["Cd", "8i", 0.1526, 0.8198, 0.2452]], "relaxed_in": "r²SCAN", "starting_structure": "a measured one from the Crystallography Open Database"}, "values": {"mean_charges_e": {"Th": 0.69, "Cd": -0.59}, "charges_of_unlike_sites_e": {"Th1": 0.68, "Th2": 0.85, "Th3": 0.53, "Cd1": -0.5, "Cd2": -0.65, "Cd3": -0.58}, "mean_basin_volumes_Å3": {"Th": 29.5, "Cd": 24.1}}, "ground_state": {"method": "r²SCAN", "program": "our DFT code", "energy_above_hull_meV_per_atom": 3, "magnetic_order": "none"}, "run_times": {"this_property": ["Our DFT code, r²SCAN single point with Bader charges (26 atoms, 144 k-points): 91 s on 16 vCPUs (Intel Xeon)."]}}